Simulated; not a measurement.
{"formula": "C6H6S6", "space_group": "P2_1/c", "property": "electric field gradients and quadrupole couplings", "method": {"name": "r²SCAN+rVV10", "program": "dft", "known_error": "In our tests on 74 crystals, 83 quadrupole couplings of various elements lay typically 10% from the measured ones, and within 25% four times in five, though small ones can be far off."}, "notes": ["The gradients are for atoms at rest. Vzz is the tensor's principal value of largest size. A coupling is the size of eQVzz/h, for the isotope's tabulated quadrupole moment Q (Stone, IAEA, INDC(NDS)-0833, 2021). A site's number counts its element's sites in the structure's order.", "Our tests had no ²H. Where water or a CH₃, NH₃ or NH₄ group turns, a measured coupling is an average, and can be far smaller.", "The remaining notes are on the crystal's structure and ground state.", "In a crystal of molecules, the gap in r²SCAN+rVV10 was typically 35 to 45% narrower than by G₀W₀ in our tests."], "caution": "Some of these results are doubtful; see the notes after them.", "values": {"sites": {"C1": {"Vzz_1e21_V_per_m2": -2.48, "asymmetry": 0.59}, "C2": {"Vzz_1e21_V_per_m2": -1.79, "asymmetry": 0.55}, "C3": {"Vzz_1e21_V_per_m2": -2.31, "asymmetry": 0.28}, "H1": {"Vzz_1e21_V_per_m2": 2.57, "asymmetry": 0.02, "isotope": "2H", "quadrupole_coupling_size_MHz": 0.177, "highest_NQR_line_MHz": 0.134}, "H2": {"Vzz_1e21_V_per_m2": 2.82, "asymmetry": 0.1, "isotope": "2H", "quadrupole_coupling_size_MHz": 0.195, "highest_NQR_line_MHz": 0.151}, "H3": {"Vzz_1e21_V_per_m2": 2.78, "asymmetry": 0.1, "isotope": "2H", "quadrupole_coupling_size_MHz": 0.192, "highest_NQR_line_MHz": 0.148}, "S1": {"Vzz_1e21_V_per_m2": -29.3, "asymmetry": 0.44, "Vzz_axis": "at 90° to its shortest bond (to C)", "isotope": "33S", "quadrupole_coupling_size_MHz": 49.2, "highest_NQR_line_MHz": 25.4}, "S2": {"Vzz_1e21_V_per_m2": -25.6, "asymmetry": 0.77, "Vzz_axis": "at 90° to its shortest bond (to C)", "isotope": "33S", "quadrupole_coupling_size_MHz": 42.9, "highest_NQR_line_MHz": 23.5}, "S3": {"Vzz_1e21_V_per_m2": -21.7, "asymmetry": 0.83, "Vzz_axis": "at 90° to its shortest bond (to C)", "isotope": "33S", "quadrupole_coupling_size_MHz": 36.4, "highest_NQR_line_MHz": 20.2}}}, "structure": {"cell": {"a": 8.021, "b": 6.016, "c": 10.131, "beta": 103.6}, "sites": [["C", "4e", 0.069, 0.0606, 0.4728], ["C", "4e", 0.3915, 0.7245, 0.5675], ["C", "4e", 0.3991, 0.5741, 0.1252], ["H", "4e", 0.018, 0.2187, 0.4267], ["H", "4e", 0.5028, 0.6164, 0.5933], ["H", "4e", 0.5182, 0.525, 0.1949], ["S", "4e", 0.1356, 0.5904, 0.8376], ["S", "4e", 0.2206, 0.6223, 0.4419], ["S", "4e", 0.2538, 0.1429, 0.606]], "relaxed_in": "r²SCAN+rVV10", "starting_structure": "a measured one from the Crystallography Open Database"}, "ground_state": {"method": "r²SCAN+rVV10", "program": "dft", "energy_above_hull_meV_per_atom": 220, "magnetic_order": "none"}, "notes_on_the_results": {"notes": ["By Löwdin's projections, S1's p orbital along the axis of Vzz holds 1.88 electrons, and the two across it 1.12 each on average; S2's p orbital along the axis of Vzz holds 1.83 electrons, and the two across it 1.13 each on average; S3's p orbital along the axis of Vzz holds 1.76 electrons, and the two across it 1.15 each on average. These counts move charge from anions to cations, so they compare only between sites with like neighbours, and to about 0.03 electron. In our tests such counts followed large changes of a gradient, but not always those of about 10%.", "Where the asymmetry is near 1, Vzz's sign and axis say little.", "The remaining notes are on the crystal's structure and ground state.", "Another structure of this formula, a measured one (COD 2007879) in space group P2_1/c too, made of separate C₄H₄S₄ molecules, lies 67 meV per atom below the crystal."]}, "run_times": {"this_property": ["r²SCAN+rVV10 single point with electric field gradients (36 atoms, 80 k-points): 14 s on 16 vCPUs (AMD EPYC).", "r²SCAN+rVV10 single point (36 atoms, 80 k-points): 21 s on 16 vCPUs (AMD EPYC).", "Together these used 9.3 vCPU-minutes."]}}